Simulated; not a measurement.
{"formula": "Fe8N", "space_group": "I4/mmm", "property": "surface energy and work function", "of": {"face": "(1 0 1)", "termination": "half a plane of N, with 3 Fe at 1.02 Å beneath it as cut"}, "method": {"name": "r²SCAN on a slab", "program": "dft", "known_error": "In our r²SCAN tests on four faces of Fe and Ni, work functions were 0.25 to 1.0 eV too low, and Fe's mean surface energy matched measurement; other magnets' are untested."}, "notes": ["The slab was started in the crystal's magnetic order, and no other was tried at the face.", "The surface stress is rough: in our test on one face of a metal, it went from 0.8 to 1.9 N/m with the mesh and the thickness.", "The moments are sizes, for each element's outermost atoms, however deep those lie. Each is within a sphere whose radius is about 0.4 of its atom's shortest bond, so a change in that bond at the face changes the value by that alone.", "The cut leaves half of one plane on each side, and a face that ends in a whole plane can have very different values.", "The cut breaks 49.9 Fe–Fe (2.54 to 2.88 Å) and 12.5 Fe–N (1.84 to 1.95 Å) bonds per nm², for the two new faces together.", "The slab is bare and stoichiometric. A learned potential (PET-OMat) chose its cut and starting positions, from which r²SCAN relaxed it. A reconstruction may have been missed, and no other thickness was tried.", "The remaining notes are on the crystal's structure and ground state.", "r²SCAN can give a metal moments that are too large, or that the real one lacks, and can choose the wrong order."], "values": {"surface_energy_J_per_m2": 2.41, "work_function_eV": 5.02, "tensile_surface_stress_averaged_over_directions_N_per_m": 2.1, "outer_atoms_move_out_from_slab_middle_A": {"N": -0.12}, "moment_within_spheres_of_topmost_atoms_μB": {"Fe": {"least": 2.34, "greatest": 3.1}}, "their_moment_within_spheres_in_the_crystal_μB": {"Fe": {"least": 2.56, "greatest": 3.02}}}, "structure": {"cell": {"a": 5.72, "c": 6.173}, "sites": [["Fe", "4d", 0, 0.5, 0.25], ["Fe", "4e", 0, 0, 0.2985], ["Fe", "8h", 0.2409, 0.2409, 0], ["N", "2a", 0, 0, 0]], "relaxed_in": "r²SCAN", "starting_structure": "a calculated one from the Materials Project", "slab": {"atoms": 54, "thickness_A": 12.6, "surface_cell": {"a": 5.09, "b": 9.56, "gamma": 81.9}}}, "ground_state": {"method": "r²SCAN", "program": "dft", "energy_above_hull_meV_per_atom": 0, "magnetic_order": "ferromagnetic"}, "notes_on_the_results": {"notes": ["Another cut of this face gives 2.41 J/m², as the mean of its two sides."]}, "run_times": {"this_property": ["The learned potential PET-OMat, first guess at the structure, which DFT may not use (9 atoms): 12 s on 4 vCPUs (AMD EPYC).", "The learned potential PET-OMat, screening and relaxations of candidate slabs, 3 runs (at most 96 atoms): from 38 s (1 face) to 3.0 min (12 faces) on 16 vCPUs, summing to 4.4 min.", "r²SCAN relaxation in a fixed cell, 6 runs (spin-polarised, cell with vacuum): from 62 s (36 atoms, 49 k-points, 5 steps) to 3.8 min (72 atoms, 25 k-points, 6 steps) on 16 vCPUs (AMD EPYC), summing to 14 min.", "r²SCAN single point, 11 runs (spin-polarised): from 42 s (9 atoms, 2,100 k-points) to 5.6 min (72 atoms, 49 k-points, cell with vacuum) on 16 vCPUs (AMD EPYC), summing to 25 min.", "Together these used 12 vCPU-hours.", "These runs were for 6 cuts of its faces together."]}}